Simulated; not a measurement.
{"property": "core-level binding energies and their shifts (XPS)", "surface": "Mo(110), with half a layer of O in threefold hollows (2×1)", "species": "H2S (hydrogen sulfide), after a reaction on the surface. It is split into SH (bonded to the surface's Mo) and H (bonded to the surface's Mo). Within the adsorbate 1 S–H bond opened.", "structure_from": "r²SCAN+rVV10 in our DFT code relaxed it, after a search with a learned potential. That search was for the whole adsorbate and met this product on the way, so other products may lie lower, and the barrier to it wasn't calculated. In that functional it lies at -1.94 eV from the clean slab and the free adsorbate.", "series": ["Core levels of the products of the adsorption of the hydrides of Si, P, S and Cl on Mo(110), with half a layer of O in threefold hollows (2×1), changing the element", "Core levels of the products of the adsorption of H2S and the thiols, RSH, on Mo(110), with half a layer of O in threefold hollows (2×1), changing the group R", "Core levels of the products of the adsorption of H2S on metals with adsorbed O, changing the metal, with its usual cover of O", "Core levels of the products of the adsorption of H2S on the metals, nitrides and oxides that meet in selective deposition, changing the surface"], "slab": "The slab was cut from the bulk crystal, with 4 atomic layers. The lowest 2 are held at the bulk's places. Here its cell has 64 Mo, 8 O, S and 2 H in all, on 1.12 nm², which makes 0.89 of the added species per nm². The pattern of O is borrowed from W(110).", "definition": "A binding energy is the energy that takes one electron out of that atom's core shell, with the other electrons relaxed and the nuclei held, as in the main line of an X-ray photoelectron spectrum (XPS). It counts from the Fermi level. For a shift from a gas, the clean face's work function is added. A shift is this line less the other, so that a positive one is a higher binding energy. Its initial-state part is the change in the depth of the shell's Kohn–Sham level without a hole, and its final-state part is the rest, which is negative where the hole is better screened. Satellites, multiplets and vibrations are left out.", "method": "Plane-wave PAW DFT in VASP 6.6.1, in r²SCAN, RPBE and PBEsol, all on that one structure, with a cutoff of 450 eV, real-space projectors, Gaussian smearing of 0.15 eV, a Γ-centred 3×3 mesh, and the Coulomb kernel cut off across the vacuum. The PAW files are Mo_sv, O, S_GW and H. Each energy is the difference of two self-consistent total energies, with and without the hole (ΔSCF). The hole is spherical and has no spin, and the rest of the core is frozen. The runs have no spin. The electron goes to the Fermi level. Our own classical correction, for a charge and its mirror image with the calculated dipole, takes out the repulsion of the hole's periodic images. Charges are Bader's, from critic2, and count the hole's own. They're only a rough guide to a shift, since a hole makes its atom's basin swell, and the border between two atoms of one element moves easily. So a species' gain of Bader electrons overstates what the hole draws from the slab, most of all where its atom is bonded to the surface. A bond here is a distance within about 0.4 Å of the sum of two covalent radii.", "scale": "The calculation gives only differences, so each functional is made to match one measured line of each element, which no shift depends on: S 2p3/2 at 170.2 eV in H2S gas (as given by Jolly, 1980); Mo 3d5/2 at 227.9 eV from the Fermi level in molybdenum (as given by the X-Ray Data Booklet).", "known_errors": "Our lab check was on faces of metals, clean and with atoms or small molecules. r²SCAN missed 19 measured shifts of the substrate's own top atoms by 0.07 eV on average, or 20% of their mean size (RPBE by 0.06 eV and PBEsol by 0.06 eV), and by 0.1 at most, and had the right sign in 15 of the 15 of 0.2 eV or more. It missed 34 binding energies by 0.20 eV on average, or 0.05% (RPBE by 0.26 eV and PBEsol by 0.27 eV), and by 0.7 at most. In a change of those from one species or surface to another it missed by 0.29 eV, or 23% of the changes' mean size. That met our own marks. On the molecules by which we chose the PAW files, r²SCAN's shifts differed on average from those of all-electron PySCF, whose whole core relaxes, by 0.29 eV for S (6%; 6 molecules; 0.05 eV in the final-state part alone) and 0.17 eV for Mo (3%; 4 molecules; 0.04 eV in the final-state part alone). In tests on Al, Cu or Ru, a line moved by 0.02 eV on average and 0.07 at most with the holes twice as far apart, at the same coverage (6 holes, in PBEsol); by 0.01 eV on average and 0.02 at most with a finer k-mesh (6 holes, in PBEsol); by 0.04 eV on average and 0.14 at most with a cutoff of 600 eV and exact projectors (6 holes, in r²SCAN). At the top of a tall species the holes' distance moved one by 0.11 eV. No thicker slab of a metal was tested. No shift of a surface species from a free molecule was checked against measurements, and such a one also has the error of the face's vacuum level. The lines are for this coverage, and include the field of the species in the other cells. In three PBEsol tests outside metals, a quarter of the coverage moved a line by 0.14 to 0.37 eV, or 14 to 27% of the species' change to the vacuum level. A line also depends on its structure: bonds 0.02 Å shorter moved one molecule's Hf 4f by 0.22 eV.", "not_calculated": "The lines of 1 further sort of atom in or beside the species.", "substrate": {"about": "Its own lines are of a hole in a supercell of 64 atoms of the bulk crystal, at the slab's calculated lattice. The scales' crystals have lattices of their own, so even a pure metal's line can differ a little from the one that sets its scale.", "binding_energy_eV": {"Mo 3d5/2": {"r²SCAN": 227.9, "RPBE": 227.9, "PBEsol": 227.9}}, "clean_face's_work_function_eV": {"r²SCAN": 5.09, "RPBE": 4.9, "PBEsol": 5.16}, "work_function_with_the_species_in_r²SCAN_eV": 5.0}, "lines": [{"line": "S 2p3/2", "atom": "S1", "which_is": "S in SH, bonded to H, and to 3 Mo of the surface", "atoms_like_it_with_itself": 1, "bond_lengths_ang": {"H": [1.36], "surface Mo": [2.48, 2.5, 2.73]}, "height_over_the_clean_face's_outermost_heavy_atom_ang": 0.9, "binding_energy_eV": {"r²SCAN": 162.1, "RPBE": 162.17, "PBEsol": 162.22}, "shifts": [{"from": "free H2S's S bonded to 2 H", "eV": {"r²SCAN": -3.01, "RPBE": -3.13, "PBEsol": -2.83}, "initial-state_part_in_r²SCAN_eV": 1.02, "final-state_part_in_r²SCAN_eV": -4.03}], "in_r²SCAN": {"bader_charge_without_and_with_the_hole_e": [-0.47, -0.38], "species'_gain_of_bader_electrons_with_the_hole": 0.69, "correction_for_the_hole's_images_already_included_eV": -0.01}}, {"line": "Mo 3d5/2", "atom": "Mo2", "which_is": "surface Mo bonded to H, O and 10 Mo, and to S of the species", "atoms_like_it_with_itself": 1, "bond_lengths_ang": {"H": [1.86], "O": [2.11], "Mo": "2.65 to 3.24", "species S": [2.5]}, "height_over_the_clean_face's_outermost_heavy_atom_ang": -1.1, "binding_energy_eV": {"r²SCAN": 228.17, "RPBE": 228.13, "PBEsol": 228.11}, "shifts": [{"from": "the substrate's own line", "eV": {"r²SCAN": 0.27, "RPBE": 0.23, "PBEsol": 0.22}, "initial-state_part_in_r²SCAN_eV": 0.37, "final-state_part_in_r²SCAN_eV": -0.1}], "in_r²SCAN": {"bader_charge_without_and_with_the_hole_e": [0.67, 0.19], "correction_for_the_hole's_images_already_included_eV": 0.0}}, {"line": "Mo 3d5/2", "atom": "Mo3", "which_is": "surface Mo bonded to H, O and 10 Mo", "atoms_like_it_with_itself": 1, "bond_lengths_ang": {"H": [1.97], "O": [2.03], "Mo": "2.60 to 3.20"}, "height_over_the_clean_face's_outermost_heavy_atom_ang": -1.2, "binding_energy_eV": {"r²SCAN": 228.08, "RPBE": 228.03, "PBEsol": 228.01}, "shifts": [{"from": "the substrate's own line", "eV": {"r²SCAN": 0.18, "RPBE": 0.13, "PBEsol": 0.12}, "initial-state_part_in_r²SCAN_eV": 0.28, "final-state_part_in_r²SCAN_eV": -0.1}], "in_r²SCAN": {"bader_charge_without_and_with_the_hole_e": [0.47, 0.02], "correction_for_the_hole's_images_already_included_eV": 0.0}}, {"line": "Mo 3d5/2", "atom": "Mo4", "which_is": "surface Mo bonded to O and 10 Mo, and to S of the species", "atoms_like_it_with_itself": 1, "bond_lengths_ang": {"O": [2.09], "Mo": "2.67 to 3.22", "species S": [2.48]}, "height_over_the_clean_face's_outermost_heavy_atom_ang": -1.1, "binding_energy_eV": {"r²SCAN": 228.13, "RPBE": 228.09, "PBEsol": 228.08}, "shifts": [{"from": "the substrate's own line", "eV": {"r²SCAN": 0.24, "RPBE": 0.19, "PBEsol": 0.18}, "initial-state_part_in_r²SCAN_eV": 0.35, "final-state_part_in_r²SCAN_eV": -0.11}], "in_r²SCAN": {"bader_charge_without_and_with_the_hole_e": [0.53, 0.08], "correction_for_the_hole's_images_already_included_eV": 0.0}}, {"line": "Mo 3d5/2", "atom": "Mo5", "which_is": "surface Mo bonded to 2 O and 10 Mo, and to S of the species", "atoms_like_it_with_itself": 1, "bond_lengths_ang": {"O": [2.05, 2.06], "Mo": "2.67 to 3.17", "species S": [2.73]}, "height_over_the_clean_face's_outermost_heavy_atom_ang": -1.1, "binding_energy_eV": {"r²SCAN": 228.3, "RPBE": 228.25, "PBEsol": 228.24}, "shifts": [{"from": "the substrate's own line", "eV": {"r²SCAN": 0.41, "RPBE": 0.35, "PBEsol": 0.35}, "initial-state_part_in_r²SCAN_eV": 0.5, "final-state_part_in_r²SCAN_eV": -0.09}], "in_r²SCAN": {"bader_charge_without_and_with_the_hole_e": [0.69, 0.23], "correction_for_the_hole's_images_already_included_eV": 0.0}}], "agreement_of_the_functionals": {"shifts_whose_sign_they_agree_on": 5, "shifts_whose_sign_they_disagree_on": 0, "their_mean_span": "0.11 eV, or 13% of the shifts' mean size"}, "clean_face's_top_atoms'_binding_energies_in_r²SCAN_eV": ["Mo bonded to 2 O and 10 Mo, 1.1 Å deep: 228.29", "Mo bonded to O and 10 Mo, 1.2 Å deep: 228.05", "Mo bonded to 14 Mo, 3.4 Å deep: 228.01"], "structure": {"about": "In Å, with z along the outward normal. The atoms with lines are numbered, and the rest of the species and the slab's nearest atoms follow.", "cell_ang": [[10.891, 0.0, 0.0], [-3.63, 10.268, 0.0], [0.0, 0.0, 20.0]], "atoms": ["S1 0.00 0.00 0.00", "Mo2 0.20 1.57 -1.94", "Mo3 2.93 -6.11 -2.05", "Mo4 1.15 -1.00 -1.95", "Mo5 -1.51 -1.10 -1.99", "H 1.14 0.08 0.74", "H -0.99 2.57 -0.92", "O 4.37 -5.28 -0.88", "O -2.95 -0.15 -0.88", "O -2.03 -2.74 -0.88", "O 2.71 -0.15 -0.84", "O 1.76 2.46 -0.84", "Mo 0.33 -6.21 -2.00", "Mo -2.45 1.48 -2.02", "Mo 3.96 -4.89 -4.21", "Mo -2.39 -2.34 -4.21", "Mo 2.04 -3.54 -2.04", "Mo 2.14 -7.46 -4.25", "Mo -0.57 -3.65 -1.99", "Mo 2.13 0.25 -4.18", "Mo -0.57 0.24 -4.22", "Mo 0.33 -2.33 -4.24", "Mo 1.24 2.81 -4.21", "Mo -4.33 -0.97 -2.09", "Mo 4.00 -1.10 -2.01", "Mo 5.79 -6.23 -2.01", "Mo 3.07 1.48 -2.01", "Mo 1.22 -4.89 -4.26", "O 3.46 -2.72 -0.87", "Mo -3.42 -3.55 -2.07"]}, "run_times": ["the ground state of a slab in VASP, in PBEsol and then RPBE and then r²SCAN (75 atoms): 3,648 s on 16 vCPUs (AMD EPYC).", "a core hole of a slab in VASP, in PBEsol and then RPBE and then r²SCAN, 5 runs (75 atoms): 1,926 to 3,044 s each on 16 vCPUs (AMD EPYC, Intel Xeon)."]}